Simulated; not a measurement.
{"formula": "Ni5Sb", "space_group": "Cmme", "property": "Bader charges", "method": {"name": "r²SCAN, with Bader's analysis of the density", "program": "our DFT code", "known_error": "In our tests on over 100 crystals, our DFT code's and VASP's mean charges of an element differed by 0.01 e in the median, and by about 0.3 e at most, in perchlorates, where our DFT code's match a calculation with all the electrons."}, "notes": ["Sites are numbered by element in the order of the structure's list, and are given only where an element's atoms differ by 0.05 e or more.", "A Bader charge is not an oxidation state: in a salt it's usually smaller, and in an alloy it also counts how the atoms share the space.", "Our own script averages the atoms' charges, and gives any maximum of the density on a bond between two like atoms of a non-metal or metalloid to those atoms.", "Electrons between the atoms, as in an electride, count as an atom's unless the density has a maximum there.", "The values leave out spin–orbit coupling."], "caution": "The crystal's structure or ground state is in some doubt; see the notes after the results.", "structure": {"cell": {"a": 5.132, "b": 7.117, "c": 7.81}, "sites": [["Ni", "4a", 0.25, 0, 0], ["Ni", "4g", 0, 0.25, 0.181], ["Ni", "4g", 0, 0.25, 0.4948], ["Ni", "8l", 0.25, 0, 0.3447], ["Sb", "4g", 0, 0.25, 0.83]], "relaxed_in": "r²SCAN", "starting_structure": "a calculated one from the Alexandria database"}, "values": {"mean_charges_e": {"Ni": -0.06, "Sb": 0.31}, "charges_of_unlike_sites_e": {"Ni1": -0.12, "Ni2": -0.07, "Ni3": -0.02, "Ni4": -0.05}, "mean_basin_volumes_Å3": {"Ni": 11.1, "Sb": 16.0}}, "ground_state": {"method": "r²SCAN", "program": "our DFT code", "energy_above_hull_meV_per_atom": 54, "magnetic_order": "antiferromagnetic", "kind_of_order_is_decided_in_this_method": false}, "notes_on_the_results": {"notes": ["The remaining notes are on the crystal's structure and ground state.", "The magnetic order is undecided, since the lowest states are too close to rank with confidence. DFT often gives a metal weak moments that the real one lacks, so this one's may not be real."]}, "run_times": {"this_property": ["Our DFT code, r²SCAN single point with Bader charges (24 atoms, 384 k-points, spin-polarised): 2.1 min on 16 vCPUs (AMD EPYC)."]}}